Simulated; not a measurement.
{"formula": "Ca3Ge4", "space_group": "P6_3/m", "property": "orbital make-up of the electronic states", "method": {"name": "r²SCAN, with Löwdin's projections of the states", "program": "our DFT code", "known_error": "In our tests on 61 crystals, our DFT code and VASP agreed within 0.05 eV on a centre and 1 point on a share nine times in ten, but another choice of orbitals often changes a share by 10 to 60% of itself, and typically moves a centre by 0.1 eV, or by 0.3 for an early metal's d and 0.7 for a metal's p."}, "notes": ["Our DFT code projects the states on free atoms' orbitals, made orthogonal by Löwdin's method, and our own script averages over energy, so counts and shares are approximate.", "A shell's centre is the mean energy of the middle 80% of its filled states, over all its element's atoms, and its marks are the means around their 10% and 90% points. Its count includes its share of the bonds, so a formally empty shell has one too.", "Energies are from the valence-band top, and states are counted down to −17 eV. A shell may have gaps between its marks, so its centre is a mean and needn't be a level. Weight in a distant band can pull a mark far out, and the centre too.", "The shares of the highest filled and the lowest empty state are means over any states that are degenerate with them. Those within 0.3 eV can differ, since a flatter band nearby can outweigh that state.", "The rest of the states lies in shells that aren't named, such as most elements' outer s, or in no orbital, as between the atoms. Most metals' empty p shells aren't projected on, so their neighbours' counts and shares take in part of that weight.", "The empty d shell of Ca is projected on for the shares, and not for the counts.", "The d shell of Ca is wide enough to take in part of the neighbours' states, so its weight in the filled states can be too high."], "caution": "The crystal's structure or ground state is in some doubt; see the notes after the results.", "structure": {"cell": {"a": 8.711, "c": 15.166}, "sites": [["Ca", "2a", 0, 0, 0.25], ["Ca", "2b", 0, 0, 0], ["Ca", "2c", "1/3", "2/3", 0.25], ["Ca", "12i", 0.0914, 0.4252, 0.5997], ["Ge", "2d", "2/3", "1/3", 0.25], ["Ge", "4f", "1/3", "2/3", 0.0526], ["Ge", "6h", 0.3697, 0.0563, 0.25], ["Ge", "12i", 0.0897, 0.3462, 0.1049]], "relaxed_in": "r²SCAN", "starting_structure": "a calculated one from the Materials Project"}, "values": {"filled_shells": {"Ge 4s": {"electrons_per_atom": 1.5, "centre_eV": -8.2, "lower_mark_eV": -10.7, "upper_mark_eV": -3.5}, "Ge 4p": {"electrons_per_atom": 3.4, "centre_eV": -2.28, "lower_mark_eV": -6.6, "upper_mark_eV": -0.4}}, "shares_within_0.3_eV_of_the_valence_band_top_percent": {"Ge 4p": 68, "Ca 3d": 26, "Ge 4s": 3, "the rest": 4}, "shares_within_0.3_eV_of_the_conduction_band_bottom_percent": {"Ca 3d": 42, "Ge 4p": 39, "Ge 4s": 11, "the rest": 8}, "shares_of_the_highest_filled_state_percent": {"Ge 4p": 71, "Ca 3d": 21, "Ge 4s": 3, "the rest": 4}, "shares_of_the_lowest_empty_state_percent": {"Ge 4p": 40, "Ca 3d": 38, "Ge 4s": 14, "the rest": 8}}, "ground_state": {"method": "r²SCAN", "program": "our DFT code", "energy_above_hull_meV_per_atom": 13, "magnetic_order": "none"}, "notes_on_the_results": {"notes": ["The remaining notes are on the crystal's structure and ground state.", "Learned potentials relaxed some other structures of this formula and put them higher, and DFT didn't calculate them, so one may still be lower.", "In r²SCAN, a gap as narrow as this crystal's is often half the real one, or less."]}, "run_times": {"this_property": ["Our DFT code, r²SCAN single point with density of states, 2 runs (42 atoms, 48 k-points, 256-point k-mesh for the density of states): 95 s to 3.4 min each on 16 vCPUs.", "Of these, the runs added for the analysis of the shells (methods run: r²SCAN) used 25 vCPU-minutes.", "Of these, the runs added for the analysis of the band edges (methods run: r²SCAN) used 55 vCPU-minutes.", "A calculation may also rest on runs that weren't added for it."]}}